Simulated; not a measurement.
{"formula": "Hf3Pd2Al7", "space_group": "R-3m", "property": "orbital make-up of the electronic states", "method": {"name": "r²SCAN, with Löwdin's projections of the states", "program": "our DFT code", "known_error": "In our tests on 61 crystals, our DFT code and VASP agreed within 0.05 eV on a centre and 1 point on a share nine times in ten, but another choice of orbitals often changes a share by 10 to 60% of itself, and typically moves a centre by 0.1 eV, or by 0.3 for an early metal's d and 0.7 for a metal's p."}, "notes": ["Our DFT code projects the states on free atoms' orbitals, made orthogonal by Löwdin's method, and our own script averages over energy, so counts and shares are approximate.", "A shell's centre is the mean energy of the middle 80% of its filled states, over all its element's atoms, and its marks are the means around their 10% and 90% points. Its count includes its share of the bonds, so a formally empty shell has one too.", "Energies are from the Fermi level, and states are counted down to −12 eV, or −17 for Hf 5d and Al 3p. A shell may have gaps between its marks, so its centre is a mean and needn't be a level. Weight in a distant band can pull a mark far out, and the centre too.", "Densities of states are of both spins, and are converged to about 5%, except beside narrow peaks and in dips. Those at the Fermi level are averaged over about 0.1 eV, so beside a steep edge they take in its tail.", "The rest of the states lies in shells that aren't named, such as most elements' outer s, or in no orbital, as between the atoms. Most metals' empty p shells aren't projected on, so their neighbours' counts and shares take in part of that weight.", "These states are calculated without spin–orbit coupling, which would split Hf 5d."], "structure": {"cell": {"a": 5.255, "c": 24.907}, "sites": [["Hf", "3a", 0, 0, 0], ["Hf", "6c", 0, 0, 0.1445], ["Pd", "6c", 0, 0, 0.3343], ["Al", "3b", 0, 0, 0.5], ["Al", "18h", 0.1636, 0.8364, 0.2505]], "relaxed_in": "r²SCAN", "starting_structure": "a calculated one from the Alexandria database"}, "values": {"filled_shells": {"Hf 5d": {"electrons_per_atom": 3.1, "centre_eV": -1.92, "lower_mark_eV": -5.5, "upper_mark_eV": -0.3}, "Pd 4d": {"electrons_per_atom": 9.3, "centre_eV": -4.21, "lower_mark_eV": -5.8, "upper_mark_eV": -2.3}, "Al 3p": {"electrons_per_atom": 2.3, "centre_eV": -3.81, "lower_mark_eV": -8.0, "upper_mark_eV": -1.0}}, "states_at_the_fermi_level_per_eV_per_atom": 0.26, "mean_states_per_eV_per_atom_in_ranges_from_the_fermi_level": {"−1.5 to 0 eV": 0.52, "−0.3 to 0 eV": 0.33, "0 to 0.3 eV": 0.2, "0 to 1.5 eV": 0.34}, "shares_at_the_fermi_level_percent": {"Hf 5d": 61, "Al 3p": 24, "Pd 4d": 5, "the rest": 10}, "states_at_the_fermi_level_per_eV_per_atom_of_its_element": {"Hf 5d": 0.63, "Pd 4d": 0.086, "Al 3p": 0.11}}, "ground_state": {"method": "r²SCAN", "program": "our DFT code", "energy_above_hull_meV_per_atom": 32, "magnetic_order": "none"}, "notes_on_the_results": {"notes": ["Within 1.5 eV of the Fermi level the density of states, per eV and atom and averaged over about 0.1 eV, is highest (0.73) at +1.30 eV. Within 1.5 eV of the Fermi level it is lowest (0.11) at +0.45 eV."]}, "run_times": {"this_property": ["Our DFT code, r²SCAN single point with density of states (12 atoms, 8×8×8 k-mesh, 15×15×15 k-mesh for the density of states): 44 s on 16 vCPUs (AMD EPYC)."]}}